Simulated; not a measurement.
{"property": "binding energies and charge levels of a defect pair", "host": "crystalline InGaZnO₄, with Ga and Zn ordered in rows", "formula": "InGaZnO4", "space_group": "P2/m", "defect": "Al on a site of Ga next to Hf on a site of In", "symbol": "Al_Ga–Hf_In", "method": "The defects' values and the gaps are calculated by DFT, and not measured. The main ones are the hybrid HSE06's, with PBE0's and r²SCAN's beside them where those were obtained. The program is the DFT code, a plane-wave PAW code, at 420 eV, with one mean-value k-point in each supercell. In every functional the cell is held at r²SCAN's lattice, and the host's sites and the distances between them are r²SCAN's. At each charge r²SCAN relaxed many starts in the small cell (sites, bonds made or broken, spins and random moves), and the best of those in the main cell. HSE06 then relaxed the best few at the charges that might be stable, with further starts where a carrier might settle on one atom. PBE0, whose gap is wider, relaxed HSE06's lowest states again. Charged cells have Kumagai and Oba's correction (Phys. Rev. B 89, 195205), by our own code, with the static permittivity. Band edges are the perfect crystal's in the same functional, a hybrid's from a coarse mesh plus r²SCAN's change to a fine one, and they aren't shifted to the measured gap. As a check of the size, r²SCAN's lowest structures were relaxed again in the large cell. There is no spin–orbit coupling, dispersion term or vibrational energy. Each run's spin is collinear and fixed. Open shells with no net spin were tried only on dangling bonds in a covalent crystal, or where some moments had turned over by themselves. Holes on separate anions were mostly tried only with parallel spins, so their net spin is undecided.", "known_error": "Against 60 measured levels of pairs, most of them in Si and none a deep one in an oxide, this method's HSE06 missed by 0.09 eV on average and by at most 0.42, so close levels or spins may be in the wrong order, and 14 of the 60 came out metastable or at or beyond a band's edge. Against 18 measured binding energies HSE06 missed by 0.21 eV on average and by at most 0.74, nearly always binding too strongly. Other functionals' values weren't checked against measurements. Levels in wide-gap oxides and nitrides are probably less sure, since they move with the share of exact exchange. The large cell moved about 95% of r²SCAN's levels and bindings by 0.09 eV or less, though it tends to move a layered host's further. Searching 61 defects again, with three times the random moves, found a lower state in HSE06 for 5 of them, by 0.2 to 0.5 eV, and at 7 of 183 stable charges.", "definitions": "The two parts are nearest neighbours of their kinds of site, and an interstitial lies beside its partner or on an atom beside it. A binding energy is the separate parts' energy less the pair's, so it's positive where they attract. At a fixed charge the parts share it in the cheapest way that their counted states allow, which may leave a hole (h⁺) or an electron (e⁻) to the crystal. At a given Fermi level each has its own stable charge, and electrons come and go at that level. A neutral defect is the lowest of its neutral state and its charged ones with their carriers given to the crystal, at the band's edge or self-trapped. Each charge has the lowest sites, shape and spin that were found for it, so a level may join states on unlike sites. Levels are thermodynamic. Stable charges, structures and unlabelled values are HSE06's. A level at or just beyond an edge is of a localised state, and may lie inside the real gap, above all where HSE06's is too narrow. Another functional's values are for the same charges, from its own valence band, and may lie outside its own gap. They're left out where no such state was obtained in it, or its lowest isn't counted. A state isn't counted if a carrier has over 30% of its weight spread on the far half of the atoms, so shallow, hydrogen-like levels are missing, and such a donor or acceptor shows as charged across the gap. Nor is one in which the host breaks down at an extreme charge, by joining its anions with more holes than the parts bring or by further atoms leaving their sites, though most that have a milder charge's shape do count, as do most pairs with v_O at +2. Such states weren't searched in full. A state's energy is its cell's less the perfect cell's, with its electrons exchanged at the valence band's top and no reservoir for its atoms. Its nearest atoms are in Å from its middle. An atom's moment is the spin in its share of the cell, which can be a neighbour's dangling bond's. A small v is a vacancy.", "notes_with_values_in_HSE06_unless_they_name_another_method": [], "band_gap_eV": {"HSE06": 2.98, "PBE0": 3.68, "r2SCAN": 1.78}, "binding_energies": {"at_fixed_charge": [{"reaction": "Al_Ga(0) + Hf_In(+1) → Al_Ga–Hf_In(+1)", "binding_eV": {"HSE06": 0.06, "PBE0": 0.06, "r2SCAN": 0.06, "r2SCAN_in_the_large_cell": 0.06}}], "by_fermi_level_in_HSE06": [{"fermi_level": "the valence band's top", "reaction": "Al_Ga(0) + Hf_In(+1) → Al_Ga–Hf_In(+1)", "binding_eV": {"HSE06": 0.06}}, {"fermi_level": "mid-gap", "reaction": "Al_Ga(0) + Hf_In(+1) → Al_Ga–Hf_In(+1)", "binding_eV": {"HSE06": 0.06}}, {"fermi_level": "the conduction band's bottom", "reaction": "Al_Ga(0) + Hf_In(+1) → Al_Ga–Hf_In(+1)", "binding_eV": {"HSE06": 0.06}}], "between_neutral_defects_in_HSE06": {"binding_eV": {"HSE06": 0.06}, "with_their_carriers_in_the_crystal": ["Al_Ga–Hf_In(+1)", "Hf_In(+1)"]}}, "stable_charges_in_HSE06": [1], "charge_transition_levels": [], "parts_alone": {"Al_Ga": {"stable_charges_in_HSE06": [0], "charge_transition_levels": []}, "Hf_In": {"stable_charges_in_HSE06": [1], "charge_transition_levels": []}}, "states": [{"method": "HSE06", "charge": 1, "stable_for_fermi_levels_eV": [0.0, 2.98], "net_spin_μB": 0, "structure": "One Hf lies 0.42 Å from a 6-fold site of In, with 7 O at 2.07 to 2.34 Å. One Al lies on a 5-fold site of Ga, with 5 O at 1.81 to 2.01 Å. Those two atoms are 3.24 Å apart.", "energy_eV": {"HSE06": -6884.831}, "of_which_Kumagai_Oba_correction_eV": 0.182, "nearest_atoms": ["Hf 0.81 0.47 1.32", "Al -0.81 -0.47 -1.32", "O 0.73 0.43 -1.02", "O -2.35 0.48 -1.51", "O -0.76 -2.28 -1.51", "O -0.91 -0.52 0.60", "O -0.66 -0.39 -3.32", "O 2.57 -0.46 0.73", "O 0.89 2.46 0.73", "O -0.70 1.35 2.61", "O 0.82 -1.29 2.61", "O 2.40 1.39 2.76"], "next_state_found": {"method": "HSE06", "higher_by_eV": {"HSE06": 0.07}, "net_spin_μB": 0, "structure": "One Al lies on a 5-fold site of Ga, with 5 O at 1.79 to 2.05 Å. One Hf lies on a 6-fold site of In, with 6 O at 2.09 to 2.14 Å. Those two atoms are 3.58 Å apart."}}], "search": {"charges_tried": [-1, 0, 1], "r2SCAN_relaxations_in_the_small_cell": 167, "r2SCAN_relaxations_in_the_main_cell": 7, "HSE06_relaxations": 3}, "host_crystal": {"lattice": "relaxed in r²SCAN", "primitive_cell_Å": ["6.6339 0.0247 0.0277", "-1.6478 2.8541 0.0000", "1.6985 0.9806 8.6079"], "atoms_Å": ["Ga 1.6543 2.8578 0.0470", "In 1.6927 2.8800 5.5759", "Ga 0.0327 1.9216 2.4968", "O 1.6350 2.8467 2.2002", "O 0.0520 1.9327 0.3436", "O 6.6606 1.9428 4.4664", "O 5.0066 0.9878 6.7130", "Zn 1.6929 0.9774 8.5639", "In 5.0097 2.8923 5.5897", "Zn 3.3403 1.9285 2.5878", "O 5.0529 2.9173 2.3209", "O 3.2680 1.8868 0.2505", "O 3.3670 1.9440 4.5695", "O 1.6662 0.9620 6.5822"], "static_permittivity_in_r2SCAN_xx_yy_zz": [9.2, 9.1, 17.2], "supercells": {"small": {"atoms": 84, "nearest_image_Å": 9.9}, "main": {"atoms": 168, "nearest_image_Å": 13.2, "matrix": [[-2, -3, 1], [0, 3, -1], [-1, -3, -1]], "k_point": [0.147, 0.187, -0.292]}, "large": {"atoms": 336, "nearest_image_Å": 17.3}}}, "run_times": ["search of many r²SCAN relaxations, four at a time, in the small cell, 6 runs (84 atoms): 552 to 1,487 s each on 16 vCPUs (AMD EPYC).", "r²SCAN relaxation, in the main cell, 11 runs: 78 to 182 s each on 8 vCPUs (AMD EPYC).", "HSE06 band edges, in the primitive cell (14 atoms): 20 s on 32 vCPUs (AMD EPYC).", "r²SCAN band edges, in the primitive cell, 2 runs (14 atoms): 8 to 75 s each on 32 vCPUs (AMD EPYC).", "HSE06 relaxation, in the main cell, 4 runs: 7 to 8 s each on one H100.", "r²SCAN relaxation, in the large cell: 64 s on 32 vCPUs (AMD EPYC).", "r²SCAN relaxation, in the large cell: 7 s on one H100.", "PBE0 relaxation, in the main cell, 2 runs: 6 to 7 s each on one H100.", "PBE0 band edges, in the primitive cell (14 atoms): 19 s on 32 vCPUs (AMD EPYC)."]}